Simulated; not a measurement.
{"formula": "MnNb3S6", "space_group": "P6_322", "property": "orbital make-up of the electronic states", "method": {"name": "r²SCAN, with Löwdin's projections of the states", "program": "our DFT code", "known_error": "In our tests on 61 crystals, our DFT code and VASP agreed within 0.05 eV on a centre and 1 point on a share nine times in ten, but another choice of orbitals often changes a share by 10 to 60% of itself, and typically moves a centre by 0.1 eV, or by 0.3 for an early metal's d and 0.7 for a metal's p."}, "notes": ["Our DFT code projects the states on free atoms' orbitals, made orthogonal by Löwdin's method, and our own script averages over energy, so counts and shares are approximate.", "A shell's centre is the mean energy of the middle 80% of its filled states, over all its element's atoms, and its marks are the means around their 10% and 90% points. Its count includes its share of the bonds, so a formally empty shell has one too.", "Energies are from the Fermi level, and states are counted down to −12 eV, or −17 for Nb 4d and S 3p. A shell may have gaps between its marks, so its centre is a mean and needn't be a level. Weight in a distant band can pull a mark far out, and the centre too.", "Densities of states are of both spins, and are converged to about 5%, except beside narrow peaks and in dips. Those at the Fermi level are averaged over about 0.1 eV, so beside a steep edge they take in its tail.", "The rest of the states lies in shells that aren't named, such as most elements' outer s, or in no orbital, as between the atoms. Most metals' empty p shells aren't projected on, so their neighbours' counts and shares take in part of that weight.", "The remaining notes are on the crystal's structure and ground state.", "Without a U, r²SCAN can turn an insulating sulfide or selenide with moments into a metal, as r²SCAN did GaV₄S₈ in our tests, though most such metals had no gap in HSE06 either.", "r²SCAN can give a metal moments that are too large, or that the real one lacks, and can choose the wrong order."], "structure": {"cell": {"a": 5.822, "c": 12.569}, "sites": [["Mn", "2c", "1/3", "2/3", 0.25], ["Nb", "2a", 0, 0, 0], ["Nb", "4f", "1/3", "2/3", 0.5014], ["S", "12i", 0.0015, 0.3325, 0.624]], "relaxed_in": "r²SCAN", "starting_structure": "a calculated one from the Materials Project"}, "values": {"filled_shells": {"Mn 3d": {"electrons_per_atom": 5.3, "centre_eV": -3.27, "lower_mark_eV": -5.1, "upper_mark_eV": -1.2}, "Nb 4d": {"electrons_per_atom": 4.1, "centre_eV": null, "lower_mark_eV": null, "upper_mark_eV": -0.4}, "S 3p": {"electrons_per_atom": 4.5, "centre_eV": -3.82, "lower_mark_eV": -5.8, "upper_mark_eV": -1.8}}, "states_at_the_fermi_level_per_eV_per_atom": 0.33, "mean_states_per_eV_per_atom_in_ranges_from_the_fermi_level": {"−1.5 to 0 eV": 0.43, "−0.3 to 0 eV": 0.52, "0 to 0.3 eV": 0.21, "0 to 1.5 eV": 0.093}, "shares_at_the_fermi_level_percent": {"Nb 4d": 69, "S 3p": 19, "Mn 3d": 6, "the rest": 5}, "states_at_the_fermi_level_per_eV_per_atom_of_its_element": {"Mn 3d": 0.21, "Nb 4d": 0.76, "S 3p": 0.11}}, "ground_state": {"method": "r²SCAN", "program": "our DFT code", "energy_above_hull_meV_per_atom": 0, "magnetic_order": "ferromagnetic"}, "notes_on_the_results": {"notes": ["Part of Nb 4d lies far down, among the s bands, which pull its lower mark down to −9.1 eV, and can pull its centre too, which comes out at −3.10 eV, so neither is given as a value.", "Within 1.5 eV of the Fermi level the density of states, per eV and atom and averaged over about 0.1 eV, is highest (0.64) at −0.75 eV. It stays above half of that from −1.13 to +0.03 eV. Within 1.5 eV of the Fermi level it is lowest (0.003) at +1.05 eV."]}, "run_times": {"this_property": ["Our DFT code, r²SCAN single point with density of states, 2 runs (20 atoms, 1,014-point k-mesh for the density of states, spin-polarised): 94 s (147 k-points) and 1.7 min (605 k-points) on 16 vCPUs (AMD EPYC)."]}}